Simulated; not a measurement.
{"material": "amorphous Hf₆₆Si₃₄ oxide", "family": "amorphous high-κ oxides", "design": {"base": "Hf", "second": "Si", "second_percent": 34, "third": null, "third_percent": 0, "fourth": null, "fourth_percent": 0, "nitrogen": 0}, "nominal_atomic_percent": {"Hf": 22.0, "O": 66.67, "Si": 11.33}, "method": "One cell of this glass, which learned potentials quenched from the melt and DFT then relaxed. One cell's values scatter about the glass's. Springs kept the hot anions from pairing. So fast a quench leaves more disorder than a real glass has, and the composition may really crystallise or unmix. VASP then calculated the cells in r²SCAN+rVV10 at one k-point, without spin. A cell counts as relaxed if no force is over 0.15 eV/Å. A learned potential proposes how the ions follow a strain or a field, and directions in which it slides are pinned. That can leave one cell's modulus a fifth too high. The moduli are Voigt's averages, an upper bound. Neighbours are counted within 1.32 times the cation's usual distance to its three nearest anions, and their means are over the cations. The mean bond length averages each kind of bond's median. The formation energy is from the elements' crystals and molecules, whose runs had their own cutoff and k-meshes, with no correction. The electrons' responses are plain r²SCAN's. The spectrum is of independent electrons on a finer mesh, with the empty bands raised by HSE06's shift. Tauc's line is fitted where α is 30,000 to 200,000 per cm, and no gap is given where it ends well below the cells' lowest transitions. The index is at 633 nm, from ε∞ in a finite field, with that spectrum's dispersion.", "check_against_measurements": {"summary": "Against measurements on dense films and bulk glasses of oxides and oxynitrides, this method's mean error, and its root-mean-square error in a change, were: density 1% low and 5% (45 cases); Young's modulus 18% low and 21% (29 cases); index 1% high and 3% (34 cases); dielectric constant κ 3% low and 37% (76 cases); Tauc gap 13% low and 23% (31 cases, and 1 with no value). Over amorphous materials of all sorts, they were 1% high and 2% for 50 bond lengths, and 1% high and 13% for 53 coordination numbers. No formation energy or thermal conductivity was compared.", "properties": {"density": {"bar": "met", "least_change_taken_as_resolved": "12%"}, "Young's modulus": {"bar": "missed, with an error in a change of 21% (23% among films), against a bar of 11% and 64% for predicting no change", "least_change_taken_as_resolved": "26%"}, "refractive index": {"bar": "missed, with an error in a change of 4.1% among films, against a bar of 3.5% and 19% for predicting no change", "least_change_taken_as_resolved": "7%"}, "dielectric constant κ": {"bar": "missed, with an error in a change of 37% (45% among films), against a bar of 15% and 90% for predicting no change", "least_change_taken_as_resolved": "57%"}, "Tauc gap": {"bar": "missed, with an error in a change of 23%, against a bar of 9% and 39% for predicting no change", "least_change_taken_as_resolved": "26%"}, "mean bond length": {"bar": "missed, with an error in a change of 2.7% among films, against a bar of 2% and 22% for predicting no change", "least_change_taken_as_resolved": "4%"}, "mean coordination number": {"bar": "missed, with an error in a change of 13% (15% among films), against a bar of 10% and 69% for predicting no change", "least_change_taken_as_resolved": "17%"}}}, "atoms_in_the_cell": {"Hf": 22, "O": 68, "Si": 12}, "density_g_per_cm3": 6.672, "youngs_modulus_gpa": 104.743, "mean_coordination": 5.412, "mean_bond_length_angstrom": 1.984, "formation_energy_ev_per_atom": -3.425, "bulk_modulus_gpa": 76.485, "shear_modulus_gpa": 41.18, "failures": [], "structure_from_the_learned_potential": {"cubic_cell_side_angstrom": 11.049, "positions_angstrom": {"Hf": [[1.863, 1.149, 0.5], [7.566, 8.115, 10.578], [7.263, 0.462, 0.36], [4.99, 1.912, 5.787], [7.045, 5.144, 5.141], [9.773, 5.73, 0.056], [4.02, 4.611, 7.762], [4.37, 4.47, 3.424], [1.318, 2.796, 3.963], [4.613, 9.264, 0.693], [6.691, 10.563, 8.519], [2.768, 6.981, 9.998], [4.16, 1.568, 9.014], [4.178, 0.816, 2.712], [2.699, 9.822, 8.523], [0.75, 3.664, 8.975], [10.301, 8.609, 8.889], [10.825, 6.115, 6.059], [6.615, 5.161, 9.468], [5.646, 7.428, 7.185], [6.195, 7.824, 3.336], [10.204, 4.768, 3.136]], "O": [[9.864, 3.951, 1.119], [6.085, 5.291, 7.404], [2.71, 3.294, 8.631], [3.825, 8.753, 9.943], [3.231, 7.586, 0.933], [5.637, 3.692, 5.027], [8.308, 0.618, 4.997], [5.803, 3.86, 10.802], [8.407, 4.721, 3.791], [10.645, 4.205, 7.288], [5.943, 1.072, 4.053], [6.639, 1.008, 6.869], [10.389, 2.588, 3.075], [5.076, 2.887, 7.68], [8.09, 8.04, 2.754], [2.162, 5.875, 8.032], [10.847, 10.529, 9.009], [3.284, 1.456, 6.837], [5.952, 5.712, 3.377], [8.331, 9.162, 8.921], [10.669, 2.092, 9.132], [6.445, 9.591, 4.286], [3.23, 3.234, 4.574], [10.958, 1.259, 0.888], [9.279, 0.712, 7.344], [1.273, 4.351, 2.392], [10.788, 5.198, 9.602], [2.367, 1.824, 2.398], [8.733, 5.483, 6.366], [10.503, 6.467, 1.843], [8.377, 1.856, 1.199], [6.52, 7.182, 9.057], [4.357, 5.703, 9.395], [3.094, 10.697, 1.325], [10.305, 7.515, 7.304], [5.041, 2.761, 2.21], [2.033, 10.232, 6.674], [4.541, 10.765, 8.318], [3.59, 8.051, 7.413], [7.791, 5.981, 10.927], [5.991, 1.158, 9.875], [3.82, 2.08, 0.002], [1.496, 7.949, 2.897], [3.277, 6.1, 3.275], [1.394, 8.31, 9.226], [1.468, 3.218, 11.016], [0.299, 4.399, 4.775], [8.119, 10.779, 2.757], [8.261, 4.242, 8.747], [3.597, 4.429, 1.205], [10.343, 9.125, 2.546], [8.431, 0.6, 9.687], [8.449, 9.716, 0.647], [6.091, 7.978, 1.159], [8.346, 2.989, 6.379], [1.152, 1.267, 5.2], [6.239, 9.735, 10.361], [9.69, 7.674, 10.545], [3.912, 5.922, 6.187], [4.225, 8.557, 2.947], [3.601, 0.404, 4.655], [10.402, 6.836, 4.202], [2.395, 0.465, 9.655], [1.51, 7.086, 5.765], [6.312, 9.208, 7.171], [5.616, 10.992, 1.542], [1.65, 5.775, 0.102], [6.479, 7.087, 5.362]], "Si": [[9.0, 4.181, 7.323], [10.966, 7.666, 2.897], [4.673, 3.272, 0.687], [9.839, 0.726, 8.884], [8.177, 1.367, 6.396], [9.884, 2.309, 1.524], [8.773, 9.39, 2.213], [2.685, 6.838, 6.768], [7.152, 11.002, 4.061], [2.409, 0.49, 5.833], [3.014, 7.507, 2.56], [1.939, 4.445, 0.941]]}}, "structure_relaxed_by_dft": {"cubic_cell_side_angstrom": 11.003, "positions_angstrom": {"Hf": [[1.83, 1.128, 0.484], [7.542, 8.078, 10.542], [7.221, 0.475, 0.371], [4.921, 1.904, 5.744], [7.03, 5.107, 5.133], [9.754, 5.717, 0.053], [4.014, 4.588, 7.701], [4.355, 4.445, 3.432], [1.29, 2.752, 3.961], [4.6, 9.23, 0.677], [6.678, 10.533, 8.48], [2.767, 6.94, 9.951], [4.128, 1.56, 8.972], [4.126, 0.793, 2.704], [2.696, 9.771, 8.484], [0.766, 3.672, 8.948], [10.268, 8.585, 8.867], [10.802, 6.091, 6.05], [6.594, 5.134, 9.433], [5.648, 7.416, 7.152], [6.177, 7.782, 3.322], [10.186, 4.776, 3.132]], "O": [[9.851, 3.95, 1.118], [6.068, 5.261, 7.367], [2.718, 3.287, 8.613], [3.822, 8.695, 9.885], [3.22, 7.547, 0.924], [5.612, 3.674, 5.015], [8.277, 0.635, 4.958], [5.776, 3.83, 10.756], [8.385, 4.691, 3.78], [10.619, 4.17, 7.251], [5.887, 1.061, 4.038], [6.605, 1.008, 6.832], [10.349, 2.576, 3.074], [5.048, 2.86, 7.625], [8.066, 8.009, 2.718], [2.152, 5.838, 7.95], [10.812, 10.501, 8.992], [3.23, 1.415, 6.824], [5.933, 5.675, 3.36], [8.298, 9.136, 8.879], [10.625, 2.107, 9.113], [6.431, 9.543, 4.273], [3.241, 3.148, 4.573], [10.876, 1.245, 0.876], [9.233, 0.725, 7.321], [1.278, 4.328, 2.408], [10.744, 5.22, 9.522], [2.326, 1.798, 2.387], [8.706, 5.482, 6.361], [10.481, 6.468, 1.831], [8.309, 1.891, 1.213], [6.497, 7.152, 9.021], [4.347, 5.666, 9.353], [3.064, 10.632, 1.302], [10.279, 7.491, 7.283], [5.008, 2.737, 2.214], [2.0, 10.125, 6.64], [4.526, 10.707, 8.278], [3.595, 8.006, 7.37], [7.769, 5.954, 10.886], [5.953, 1.166, 9.838], [3.78, 2.059, 0.016], [1.499, 7.954, 2.896], [3.257, 6.074, 3.27], [1.39, 8.259, 9.189], [1.452, 3.2, 10.98], [0.318, 4.377, 4.773], [8.065, 10.759, 2.724], [8.242, 4.202, 8.724], [3.58, 4.414, 1.205], [10.305, 9.124, 2.56], [8.39, 0.614, 9.66], [8.421, 9.694, 0.631], [6.069, 7.933, 1.146], [8.301, 2.998, 6.336], [1.106, 1.231, 5.197], [6.212, 9.703, 10.317], [9.656, 7.662, 10.523], [3.902, 5.879, 6.105], [4.22, 8.532, 2.936], [3.554, 0.354, 4.639], [10.361, 6.807, 4.191], [2.375, 0.459, 9.6], [1.512, 7.085, 5.7], [6.305, 9.188, 7.113], [5.58, 10.938, 1.542], [1.618, 5.751, 0.101], [6.475, 7.056, 5.335]], "Si": [[8.977, 4.165, 7.296], [10.924, 7.658, 2.899], [4.645, 3.246, 0.692], [9.8, 0.743, 8.861], [8.136, 1.374, 6.36], [9.827, 2.312, 1.526], [8.741, 9.373, 2.197], [2.688, 6.813, 6.692], [7.112, 10.965, 4.042], [2.364, 0.44, 5.814], [3.005, 7.482, 2.555], [1.926, 4.429, 0.95]]}}, "run_times": ["melt and quench on the learned potential PET-MAD-S 1.6 (with VASP's single points, to correct its pressure), 6 runs (99 to 102 atoms): 6,690 to 8,865 s each on 4 vCPUs (AMD EPYC).", "r²SCAN+rVV10 relaxation in VASP, 6 runs (99 to 102 atoms): 327 to 824 s each on 16 vCPUs (AMD EPYC, Intel Xeon).", "r²SCAN response to a field in VASP, 4 runs (99 to 102 atoms): 761 to 1,850 s each on 16 vCPUs (AMD EPYC, Intel Xeon).", "r²SCAN+rVV10 force constants in VASP, 4 runs (99 to 102 atoms): 438 to 1,171 s each on 16 vCPUs (AMD EPYC, Intel Xeon).", "r²SCAN+rVV10 elastic constants in VASP, 5 runs (99 to 102 atoms): 766 to 1,408 s each on 16 vCPUs (AMD EPYC, Intel Xeon).", "HSE06 levels in VASP, 4 runs (99 to 102 atoms): 138 to 237 s each on 16 vCPUs (AMD EPYC, Intel Xeon).", "r²SCAN optical spectrum in VASP, 4 runs (99 to 102 atoms): 453 to 744 s each on 16 vCPUs (AMD EPYC, Intel Xeon).", "r²SCAN+rVV10 elastic constants in VASP, with no result: 1,277 s on 16 vCPUs (AMD EPYC)."]}